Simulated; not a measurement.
{"formula": "Mg6PtAu12", "space_group": "R-3", "property": "Bader charges", "method": {"name": "r²SCAN, with Bader's analysis of the density", "program": "our DFT code", "known_error": "In our tests on over 100 crystals, our DFT code's and VASP's mean charges of an element differed by 0.01 e in the median, and by about 0.3 e at most, in perchlorates, where our DFT code's match a calculation with all the electrons."}, "notes": ["A Bader charge is not an oxidation state: in a salt it's usually smaller, and in an alloy it also counts how the atoms share the space.", "Our own script averages the atoms' charges, and gives any maximum of the density on a bond between two like atoms of a non-metal or metalloid to those atoms.", "Electrons between the atoms, as in an electride, count as an atom's unless the density has a maximum there.", "The values leave out spin–orbit coupling."], "structure": {"cell": {"a": 9.95, "c": 11.833}, "sites": [["Mg", "18f", 0.0237, 0.4289, 0.7108], ["Pt", "3a", 0, 0, 0], ["Au", "18f", 0.0328, 0.1848, 0.8158], ["Au", "18f", 0.0534, 0.8438, 0.41]], "relaxed_in": "r²SCAN", "starting_structure": "a calculated one from the Alexandria database"}, "values": {"mean_charges_e": {"Mg": 1.63, "Pt": -1.26, "Au": -0.71}, "mean_basin_volumes_Å3": {"Mg": 5.6, "Pt": 23.4, "Au": 23.4}}, "ground_state": {"method": "r²SCAN", "program": "our DFT code", "energy_above_hull_meV_per_atom": 60, "magnetic_order": "none"}, "run_times": {"this_property": ["Our DFT code, r²SCAN single point with Bader charges (19 atoms, 250 k-points): 34 s on 16 vCPUs (Intel Xeon)."]}}